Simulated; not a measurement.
{"material": "amorphous SiO₂/largely crystalline HfO₂ with an oxide layer of 75% Pm and 25% Mg", "family": "dipole layers between amorphous silica and largely crystalline hafnia", "design": {"dopant": "Pm", "codopant": "Mg", "share": 25}, "added_cations_1e14_per_cm2": {"Mg": 1.81, "Pm": 5.44}, "method": "Learned potentials made this structure. NEP89 quenched the two films, and PET-MAD relaxed them, and then, with every mass set to 25 u, melted the middle of the stack at 5000 K, held it at 3200 K for 4.5 ps, cooled it to 1400 K in 9 ps and then to 100 K, and relaxed it. r²SCAN in our DFT code at 500 eV (PAW, Γ point, dipole correction) then relaxed it for up to 12 steps, towards 0.12 eV/Å. Atoms tagged 0 stayed where the potentials put them, and those tagged 2 moved as one body. The undoped stacks' and crystalline oxides' values were calculated beforehand in our DFT code, with the same PAW files. A threshold shift is the vacuum step of a blank, which is the same stack with a layer of HfO₂, less this stack's. The learned potential is poor for open 4f shells, so it melted La in place of Pm, and only the DFT relaxation tells the two apart. There Pm is trivalent, with its 4f electrons held in the core, so their levels are left out of the gap.", "check_against_measurements": "This method missed its check: for six elements, differences between mean shifts were 0.32 V off, where 0.25 was allowed and predicting no change gives 0.44. That supports a large change's direction, and not its size. The other quantities are unchecked. No measured shift was compared for Pm.", "limits": "There is no silicon channel, gate metal or fixed charge, and the layer was put at the interface by hand. The potentials have no explicit long-range electrostatics. PET-MAD's energies favour large dipoles more than r²SCAN's do, so it probably exaggerates differences between layers. The slab's free faces can set its gap. The melt's height is fixed by an assumed volume for each oxide, which the added thickness mostly repeats.", "note": "This is one small glass. Its step scatters from glass to glass by 0.6 to 1.2 V, depending on the layer, so only the mean of many is a prediction. A state's shares are as our DFT code divides it among the atoms, and another division would give other shares.", "caution": "Some of these results are doubtful; see the notes after them.", "zero_of_the_shifts": "The blank only adds HfO₂ to HfO₂, which should shift nothing, yet its vacuum step lies 0.26 ± 0.05 V from that of the stack with no layer, for an unknown cause. So the zero of these shifts is unsure by about that much, and those from the blank were mostly more negative than the measured ones.", "threshold_shift_of_all_cells_V": {"mean": -0.619, "standard_error": 0.078, "cells": 128, "mean_from_the_stack_with_no_layer": -0.355}, "r2SCAN": {"vacuum_step_hafnia_less_silica_eV": 1.094, "slab_gap_eV": 2.953, "highest_filled_state_shares": {"O": 0.95, "Si": 0.0, "Hf": 0.04, "Pm": 0.0, "Mg": 0.0}, "lowest_empty_state_shares": {"O": 0.61, "Si": 0.35, "Hf": 0.0, "Pm": 0.04, "Mg": 0.0}, "threshold_shift_V": -2.712, "largest_force_left_eV_per_angstrom": 0.079, "dopants": {"Mg": {"effective_coordination_number": 4.41, "oxygen_bond_angstrom": 1.997, "share_of_its_oxygens_on_Si": 0.56, "share_of_its_oxygens_on_Hf": 0.78}, "Pm": {"effective_coordination_number": 5.19, "oxygen_bond_angstrom": 2.343, "share_of_its_oxygens_on_Si": 0.5, "share_of_its_oxygens_on_Hf": 0.54}}, "Si_O_Si_bridges": 41, "oxygens_on_one_Si": 14, "O_O_bonds": 0}, "structure_from_the_learned_potentials": {"cell_angstrom": [10.5, 10.5, 29.0], "elements": "O O O O O O Si Si O Si Si O Si Si O O O Si O O O O O Si O Si O O O O O O Si O O Si Si Si O Si O O O O Si O O O Si O O Si Si Si O Si O O O Si O Si O O O Si O O O Si O O O Hf O Hf O O Hf O O O O O Hf Hf O O O O O O Hf O Hf O O O O Hf O O O O O O Hf Hf Hf Hf O O Hf O O O Hf Hf O O O Hf O O O Hf Hf Hf O Hf O O O Hf Hf O O Hf O O O O O Hf O Pm Mg Pm O O O O Pm O O Pm Pm O O O Pm Mg O", "tags": "0100101101011100000011111000011001011101100101010000111000100011111111112112211222121222121121121111222111121211222221222121222221211211121121111111111111111111111", "positions_angstrom": [[6.141, 8.973, 7.372], [8.208, 3.346, 10.866], [9.391, 1.949, 9.131], [10.166, 5.298, 6.325], [4.391, 5.665, 11.228], [6.963, 2.756, 8.484], [8.333, 3.172, 9.262], [2.188, 0.124, 12.646], [1.742, 6.793, 5.553], [4.549, 10.294, 10.44], [8.683, 5.002, 6.932], [8.497, 0.285, 11.194], [9.207, 3.478, 12.211], [2.742, 7.123, 14.133], [5.403, 3.307, 6.526], [3.148, 7.397, 7.73], [1.824, 9.548, 8.055], [3.17, 6.574, 6.326], [3.683, 3.306, 8.504], [4.172, 9.455, 9.121], [5.946, 10.001, 11.201], [8.949, 4.99, 12.665], [2.39, 7.759, 12.644], [4.063, 2.676, 9.9], [6.92, 5.727, 10.402], [0.199, 6.823, 6.076], [8.494, 9.266, 6.648], [4.538, 7.1, 5.597], [6.724, 8.22, 5.076], [2.636, 2.626, 10.625], [1.733, 1.672, 12.789], [7.877, 6.436, 6.71], [0.592, 8.653, 8.642], [0.228, 3.393, 11.612], [10.077, 9.801, 9.125], [9.006, 0.399, 9.632], [4.048, 4.911, 12.669], [7.439, 9.592, 11.762], [7.638, 0.006, 8.886], [1.03, 8.152, 11.8], [2.548, 10.24, 14.153], [3.407, 5.007, 6.577], [8.854, 4.558, 8.505], [5.287, 3.556, 10.512], [5.357, 8.448, 6.015], [6.52, 9.475, 16.084], [4.016, 9.436, 6.357], [7.209, 9.854, 13.375], [8.147, 7.855, 5.866], [7.968, 3.675, 6.246], [6.979, 1.038, 6.538], [7.304, 10.127, 7.359], [2.485, 0.676, 15.549], [5.496, 5.172, 10.1], [9.033, 9.946, 15.248], [4.506, 4.257, 7.493], [0.11, 7.644, 7.478], [5.345, 5.358, 8.406], [10.337, 7.305, 12.415], [3.329, 9.028, 7.805], [9.567, 7.525, 5.098], [6.842, 2.643, 6.874], [5.029, 3.817, 13.411], [1.585, 8.198, 18.037], [3.488, 7.763, 15.435], [7.678, 9.189, 14.927], [4.755, 1.254, 9.806], [7.911, 8.199, 11.256], [0.913, 7.861, 10.091], [1.773, 3.018, 11.928], [3.465, 10.417, 11.634], [3.672, 1.82, 15.398], [10.379, 3.678, 23.922], [3.307, 9.505, 18.518], [1.85, 5.637, 18.158], [10.377, 10.368, 22.397], [5.128, 9.25, 22.109], [6.909, 5.399, 20.238], [5.125, 6.876, 19.844], [5.127, 6.528, 21.91], [5.128, 3.998, 22.1], [6.876, 3.679, 23.919], [3.665, 4.825, 16.372], [8.627, 9.253, 22.104], [5.175, 1.576, 19.785], [6.878, 5.117, 22.39], [10.38, 6.484, 23.862], [10.375, 1.235, 23.874], [6.508, 4.628, 16.21], [1.627, 9.248, 22.105], [10.406, 7.959, 20.035], [3.544, 2.74, 20.002], [1.627, 7.776, 23.494], [3.469, 0.175, 20.208], [4.937, 3.452, 15.732], [8.628, 4.003, 22.108], [1.538, 0.162, 18.521], [3.343, 7.959, 19.942], [5.265, 0.267, 18.232], [6.941, 9.405, 18.526], [5.135, 1.277, 21.913], [8.628, 6.531, 21.907], [3.375, 8.924, 23.924], [8.646, 8.234, 18.21], [5.143, 8.219, 18.129], [0.992, 1.164, 15.828], [6.899, 4.218, 18.375], [1.628, 2.529, 23.498], [8.62, 6.762, 19.769], [5.127, 7.777, 23.496], [3.367, 5.412, 20.239], [8.69, 0.233, 18.173], [10.38, 5.115, 22.39], [3.378, 6.482, 23.866], [1.632, 6.525, 21.908], [10.376, 8.926, 23.921], [3.378, 10.362, 22.396], [10.346, 9.42, 18.668], [6.877, 6.485, 23.865], [6.878, 8.926, 23.922], [8.629, 1.283, 21.913], [1.695, 1.694, 19.784], [1.63, 3.996, 22.104], [8.414, 5.572, 18.152], [3.379, 3.676, 23.921], [3.379, 5.114, 22.391], [8.627, 7.781, 23.492], [5.129, 2.531, 23.495], [3.38, 1.234, 23.865], [8.619, 1.582, 19.72], [1.624, 1.276, 21.915], [6.871, 7.968, 19.994], [5.202, 5.582, 18.335], [6.878, 10.368, 22.398], [3.43, 4.235, 18.479], [10.2, 0.089, 20.296], [5.09, 2.977, 17.818], [8.628, 2.53, 23.499], [7.656, 7.56, 14.83], [10.386, 5.47, 20.188], [6.882, 1.236, 23.873], [6.923, 0.139, 20.204], [9.88, 4.127, 15.684], [1.61, 6.804, 19.812], [8.686, 2.41, 13.281], [5.584, 6.848, 16.14], [2.193, 6.811, 16.657], [8.998, 6.385, 10.716], [2.536, 4.274, 12.583], [6.831, 2.729, 19.893], [1.391, 6.551, 14.845], [3.974, 6.097, 13.75], [6.441, 1.925, 12.958], [3.296, 10.204, 16.589], [1.906, 2.95, 18.173], [9.271, 1.728, 15.74], [10.402, 4.176, 18.005], [6.317, 1.822, 15.112], [0.982, 9.776, 11.957], [10.368, 2.589, 19.832], [9.57, 6.068, 14.652], [5.174, 0.459, 16.233], [8.4, 2.822, 17.938]]}, "structure_after_r2SCAN": {"cell_angstrom": [10.5, 10.5, 29.0], "elements": "O O O O O O Si Si O Si Si O Si Si O O O Si O O O O O Si O Si O O O O O O Si O O Si Si Si O Si O O O O Si O O O Si O O Si Si Si O Si O O O Si O Si O O O Si O O O Si O O O Hf O Hf O O Hf O O O O O Hf Hf O O O O O O Hf O Hf O O O O Hf O O O O O O Hf Hf Hf Hf O O Hf O O O Hf Hf O O O Hf O O O Hf Hf Hf O Hf O O O Hf Hf O O Hf O O O O O Hf O Pm Mg Pm O O O O Pm O O Pm Pm O O O Pm Mg O", "tags": "0100101101011100000011111000011001011101100101010000111000100011111111112112211222121222121121121111222111121211222221222121222221211211121121111111111111111111111", "positions_angstrom": [[6.141, 8.973, 7.372], [8.259, 3.455, 10.855], [9.391, 1.949, 9.131], [10.166, 5.298, 6.325], [4.285, 5.63, 11.044], [6.963, 2.756, 8.484], [8.339, 3.183, 9.268], [2.06, 0.31, 12.478], [1.742, 6.793, 5.553], [4.5, 10.373, 10.4], [8.683, 5.002, 6.932], [8.439, 0.428, 11.156], [9.312, 3.744, 12.148], [2.903, 7.378, 13.89], [5.403, 3.307, 6.526], [3.148, 7.397, 7.73], [1.824, 9.548, 8.055], [3.17, 6.574, 6.326], [3.683, 3.306, 8.504], [4.172, 9.455, 9.121], [5.861, 10.041, 11.192], [8.906, 5.225, 12.597], [2.5, 7.917, 12.374], [4.152, 2.738, 9.902], [6.906, 5.854, 10.386], [0.199, 6.823, 6.076], [8.494, 9.266, 6.648], [4.538, 7.1, 5.597], [6.724, 8.22, 5.076], [2.777, 2.816, 10.696], [1.427, 1.804, 12.526], [7.877, 6.436, 6.71], [0.592, 8.653, 8.642], [0.309, 3.821, 11.479], [10.077, 9.801, 9.125], [9.01, 0.416, 9.625], [4.091, 5.02, 12.573], [7.383, 9.747, 11.731], [7.638, 0.006, 8.886], [1.049, 8.233, 11.715], [2.629, 10.593, 13.942], [3.407, 5.007, 6.577], [8.854, 4.558, 8.505], [5.434, 3.574, 10.45], [5.357, 8.448, 6.015], [6.796, 9.94, 15.92], [4.016, 9.436, 6.357], [7.2, 10.169, 13.298], [8.147, 7.855, 5.866], [7.968, 3.675, 6.246], [6.979, 1.038, 6.538], [7.304, 10.127, 7.359], [2.705, 1.114, 15.283], [5.529, 5.208, 10.07], [9.26, 10.435, 14.926], [4.506, 4.257, 7.493], [0.11, 7.644, 7.478], [5.345, 5.358, 8.406], [10.388, 7.364, 12.348], [3.329, 9.028, 7.805], [9.567, 7.525, 5.098], [6.842, 2.643, 6.874], [5.231, 4.035, 13.196], [1.841, 8.907, 17.736], [3.731, 8.157, 15.048], [7.931, 9.607, 14.777], [4.778, 1.294, 9.714], [7.927, 8.361, 11.273], [0.896, 7.845, 10.044], [1.778, 3.226, 11.887], [3.294, 10.592, 11.426], [3.918, 2.227, 15.065], [10.696, 4.423, 23.526], [3.631, 10.174, 18.253], [2.131, 6.327, 17.752], [10.694, 11.113, 22.0], [5.445, 9.995, 21.713], [7.239, 6.106, 19.819], [5.418, 7.532, 19.45], [5.444, 7.273, 21.514], [5.445, 4.743, 21.704], [7.192, 4.424, 23.523], [4.014, 5.3, 16.02], [8.944, 9.998, 21.708], [5.486, 2.288, 19.392], [7.194, 5.862, 21.994], [10.697, 7.229, 23.466], [10.692, 1.98, 23.477], [6.805, 5.183, 15.82], [1.944, 9.993, 21.709], [10.697, 8.673, 19.69], [3.849, 3.461, 19.628], [1.944, 8.521, 23.098], [3.8, 0.92, 19.863], [5.269, 3.903, 15.485], [8.945, 4.748, 21.712], [1.886, 0.845, 18.211], [3.633, 8.656, 19.623], [5.506, 0.88, 17.887], [7.233, 10.051, 18.148], [5.452, 2.022, 21.516], [8.944, 7.276, 21.511], [3.691, 9.669, 23.528], [8.967, 8.923, 17.854], [5.385, 8.81, 17.766], [1.224, 1.593, 15.616], [7.253, 4.881, 18.01], [1.944, 3.274, 23.102], [8.941, 7.456, 19.367], [5.444, 8.522, 23.1], [3.68, 6.128, 19.825], [9.015, 0.928, 17.739], [10.697, 5.86, 21.994], [3.695, 7.227, 23.47], [1.949, 7.27, 21.512], [10.693, 9.67, 23.525], [3.694, 11.107, 22.0], [10.657, 10.127, 18.315], [7.194, 7.23, 23.469], [7.195, 9.671, 23.526], [8.946, 2.028, 21.517], [2.017, 2.41, 19.416], [1.946, 4.741, 21.708], [8.775, 6.237, 17.724], [3.696, 4.421, 23.525], [3.695, 5.859, 21.995], [8.944, 8.526, 23.096], [5.446, 3.276, 23.099], [3.697, 1.979, 23.469], [8.926, 2.275, 19.342], [1.94, 2.021, 21.519], [7.164, 8.647, 19.6], [5.529, 6.211, 17.932], [7.195, 11.114, 22.001], [3.707, 4.911, 18.091], [10.487, 0.818, 19.903], [5.422, 3.571, 17.535], [8.945, 3.275, 23.103], [7.907, 7.973, 14.711], [10.698, 6.172, 19.773], [7.199, 1.981, 23.477], [7.249, 0.855, 19.785], [10.189, 4.499, 15.432], [1.89, 7.499, 19.436], [8.915, 2.639, 13.216], [5.769, 7.332, 15.874], [2.305, 7.657, 16.35], [8.941, 6.551, 10.742], [2.597, 4.346, 12.7], [7.157, 3.442, 19.539], [1.507, 7.018, 14.657], [4.082, 6.311, 13.511], [6.713, 2.191, 12.862], [3.552, 10.606, 16.256], [2.197, 3.634, 17.78], [9.538, 2.199, 15.601], [10.723, 4.821, 17.715], [6.62, 2.232, 14.975], [0.884, 9.842, 11.89], [10.679, 3.304, 19.444], [9.697, 6.382, 14.489], [5.393, 0.883, 15.905], [8.742, 3.488, 17.586]]}, "notes_on_the_results": {"known_limit": "Where our DFT code holds a lanthanide's 4f shell in the core, it uses pslibrary's PAW files with an added f projector. That projector was set by agreement with VASP, so a repeat in VASP isn't wholly independent. "}, "run_times": ["melt and quench of 2 cells with the learned potential PET-MAD, 64 runs (163 atoms): 2,687 to 6,973 s each on 4 vCPUs (AMD EPYC, Intel Xeon).", "r²SCAN relaxation in our DFT code, 128 runs (163 atoms): 160 to 1,145 s each on 16 vCPUs (AMD EPYC, Intel Xeon).", "HSE06 single point in our DFT code, 4 runs (163 atoms): 549 to 961 s each on 16 vCPUs (AMD EPYC, Intel Xeon)."]}